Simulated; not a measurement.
{"property": "formation energy and charge levels of a defect in a 2D semiconductor or insulator", "host": "monolayer WSe₂ (2H) under 2% biaxial compression", "formula": "WSe2", "defect": "the atoms of NH on a site of Se", "symbol": "NH_Se", "series": ["Groups on a site of Se, in monolayer WSe₂ under 2% biaxial compression, with what is put in changing", "NH_Se in monolayer WSe₂, with the biaxial strain changing"], "method": "Plane-wave PAW DFT in our DFT code, on a free-standing monolayer that repeats only in its plane, with no symmetry and no vibrations. r²SCAN+rVV10 made 75 rough relaxations in a cell of 48 sites at one k-point, from different sites, remade bonds, random moves and net spins, and from the lowest neutral shapes among 120 relaxations in a learned potential. The search had no starts from the learned potential PET-MAD. In 3,051 other cases its starts gave a neutral form over 0.1 eV (4% of a typical gap) below the other first starts' in 1.0%, and such a form of another defect in 2.4%. That test covered only neutral states. r²SCAN+rVV10 relaxed the lowest few at each charge in the main cell of 108 sites at Γ, and HSE06, which has no dispersion here, relaxed the lowest few of those, and each charge's shape at the next. r²SCAN+rVV10 also tried HSE06's lowest. rev-vdW-DF2 relaxed only r²SCAN+rVV10's lowest, or failing that HSE06's. Each of these three functionals has its own lattice, which is strained and held. Forces were brought under 0.025 eV/Å. The charges from −2 to +2 were tried. The screened hybrid is a single point on HSE06's structure. It is r²SCAN with a share of exact exchange that follows the sheet's calculated screening, from 7% at short range to 100% at long range. Spin–orbit coupling is only in the values that name it, which are single points with any moment along the normal. Each listed charge's lowest state in the main cell was tested by our DFT code's search for lower electronic states. A charged cell is corrected to a lone defect by our own form of the dielectric-slab correction (after Komsa and others, Phys. Rev. X 4, 031044), with r²SCAN+rVV10's static polarisabilities and the far atoms' potentials.", "lab_check_and_known_error": "This kind missed its lab check for levels, sites and ionisation energies, and passed it for the type of doping. The levels were measured by tunnelling in Mo and W dichalcogenides on substrates, while these sheets are free, and are themselves uncertain by 0.1 to 0.35 eV. With spin–orbit shifts added, HSE06's one-electron levels missed 21 measured depths by 0.30 eV on average (14% of the gap, against a mark of 10%), mostly by being shallower, and ordered 87% of clearly different pairs rightly. Its charge transition levels missed 12 by 0.29 eV (15%), the screened hybrid's by 0.27 (14%), and both ordered only 55% rightly. HSE06 had the measured type of doping in 24 of 26 cases, and the site, shape or spin in 10 of 14, some of them measured on thicker crystals, and two hosts' ionisation energies missed by 3% on average. Before doubtful measurements were set aside those were 25 of 29, 10 of 15 and, for three hosts, 6%. No formation energy was checked against a measurement. In r²SCAN+rVV10, and mostly in Mo and W dichalcogenides, a cell about twice as large moved formation energies and levels by 0.02 eV on average (under 1% of the mean energy or gap), though a shallow carrier's can move by 0.2. In that functional VASP repeated 49 formation energies to 0.02 eV on average (0.7% of their mean size), and 99 levels to under 0.01 eV (0.3% of the gap). In 59 cases from across this kind, a search with three times the starts found an HSE06 state that was over 0.1 eV lower (4% of a typical gap) at 10 of 195 charges, by up to 0.85 eV, though at none in a Mo or W dichalcogenide.", "definitions": "A defect counts as named while its guests stay near their sites and no other atom leaves its own by most of a bond. Other defects of the same atoms, such as swaps, weren't searched in full. Charge transition levels are thermodynamic, between the lowest shapes and spins found at each charge, and include the weakly screened energy of charging a sheet in vacuum. Of the band gaps, only the screened hybrid's and G₀W₀'s have that energy too, so a level just beyond another method's edge (a negative depth) can be inside a free sheet's gap. The screened hybrid's depths can be a few tenths of an eV too large, as its gap is mostly wider than G₀W₀'s and lacks spin–orbit coupling. A substrate or a dielectric would narrow the gap, and make donors and acceptors shallower. A carrier spreads over the cell if its mean weight on the outer half of the atoms is over 60% of that on all. A charge that is only such a carrier isn't counted, and a method that doesn't hold a charge has no value for its levels. A defect that is positive at mid-gap acts as a donor, and one that is negative as an acceptor, while a neutral one may still be a deep trap. There two charges are given where a level lies within 0.1 eV, and a neutral defect's spread carrier counts as given up. The screening length is 2π times the in-plane polarisability. One-electron levels are Kohn–Sham eigenvalues above that method's valence band, aligned by the far atoms with no charge correction. They're among the ten bands on either side of the last filled one, less those that spread over the cell. Without spin or spin–orbit coupling each holds two electrons. HSE06's solid reservoirs have r²SCAN+rVV10's cells, which are scaled to its own minimum unless they hold layers, chains or molecules. In a limit that is rich in one of the host's elements, the monolayer sets the other's, and no further compound is considered. A method in which the monolayer is unstable against its elements has no such limits. Heights count from the bent sheet, and nearest atoms are in Å from the defect's middle, with z along the normal. Moments are Hirshfeld's. A small v is a vacancy.", "notes": ["In r²SCAN+rVV10 the level to the charge +2 lies well inside the valence band, and isn't listed.", "In r²SCAN+rVV10 the level to the charge +1 lies well inside the valence band, and isn't listed.", "In r²SCAN+rVV10 the level to the charge -1 lies well inside the conduction band, and isn't listed.", "In r²SCAN+rVV10 the level to the charge -2 lies well inside the conduction band, and isn't listed."], "host_values": {"lattice_constants_Å": {"HSE06": [3.221], "r²SCAN+rVV10": [3.233], "rev-vdW-DF2": [3.238]}, "bonds_in_HSE06_Å": {"W–Se": [2.51]}, "band_gap_eV": {"HSE06": 2.15, "screened hybrid": 2.67, "r²SCAN+rVV10": 1.77, "rev-vdW-DF2": 1.55, "r²SCAN+rVV10 with spin–orbit coupling": 1.42}, "valence_band_from_the_vacuum_eV": {"HSE06": -5.4, "screened hybrid": -5.7, "r²SCAN+rVV10": -5.26, "rev-vdW-DF2": -5.24, "r²SCAN+rVV10 with spin–orbit coupling": -5.03}, "static_screening_length_in_r²SCAN+rVV10_Å": 43.5, "formation_energy_eV_per_formula_unit": {"HSE06": -1.9, "r²SCAN+rVV10": -1.58, "rev-vdW-DF2": -1.44}}, "formation_energy_when_neutral_eV": {"from N₂ gas, H₂ gas and solid Se (P3_121)": {"HSE06": -0.31, "r²SCAN+rVV10": -0.6, "rev-vdW-DF2": -0.57}, "on the two limits": "They are lower bounds, since a guest's own compounds with the host's elements may form first, which can raise them by several eV.", "W-rich, with N from N₂ gas and H from H₂ gas": {"HSE06": -1.26, "r²SCAN+rVV10": -1.39, "rev-vdW-DF2": -1.29}, "Se-rich, with N from N₂ gas and H from H₂ gas": {"HSE06": -0.31, "r²SCAN+rVV10": -0.6, "rev-vdW-DF2": -0.57}}, "charge_with_the_Fermi_level_at_mid_gap": {"HSE06": "0", "screened hybrid": "0", "r²SCAN+rVV10": "0", "rev-vdW-DF2": "0"}, "charges_stable_within_the_gap": {"HSE06": [0], "screened hybrid": [0]}, "charge_transition_levels": [], "agreement_of_the_methods": "HSE06, r²SCAN+rVV10 and rev-vdW-DF2 agree on the sign of the formation energy from the elements, and span 0.29 eV, or 48% of the largest. HSE06, screened hybrid, r²SCAN+rVV10 and rev-vdW-DF2 agree on its charge at mid-gap.", "states": [{"charge": 0, "method": "HSE06", "net_spin_μB": 0, "structure": "One N lies 0.68 Å inwards from a site of Se, with 1 H at 1.01 Å and 3 W at 2.08 Å. One H lies 0.33 Å outwards from a site of Se, with 1 N at 1.01 Å.", "Bader_charges_e": ["N -1.37", "H +0.40"], "one_electron_levels_in_the_gap_eV": {"HSE06": [], "r²SCAN+rVV10 with spin–orbit coupling": []}, "nearest_atoms": ["N 0.00 0.00 0.94", "H 0.00 0.00 1.95", "W 0.00 -1.79 -0.12", "W -1.55 0.89 -0.12", "W 1.55 0.89 -0.13", "Se 0.00 0.00 -1.90", "Se -1.57 -2.72 1.61", "Se -1.57 2.72 1.61", "Se 1.57 -2.72 1.61", "Se 3.14 0.00 1.61", "Se 1.57 2.72 1.61", "Se -3.14 0.00 1.61", "W 0.00 3.71 -0.06", "W -3.21 -1.85 -0.06", "W 3.21 -1.85 -0.07"]}], "lowest_neutral_shapes_of_the_search": [{"method": "r²SCAN+rVV10, roughly, in the small cell", "above_the_lowest_eV": 0.0, "net_spin_μB": 0, "structure": "One N lies 0.66 Å inwards from a site of Se, with 1 H at 1.01 Å and 3 W at 2.09 Å. One H lies 0.36 Å outwards from a site of Se, with 1 N at 1.01 Å."}, {"method": "r²SCAN+rVV10, roughly, in the small cell", "above_the_lowest_eV": 1.78, "net_spin_μB": 0, "structure": "One N lies 0.72 Å inwards from a site of Se, with 3 W at 2.00, 2.02 and 2.04 Å. One H lies 0.16 Å from the sheet's middle plane, in a hollow, with 3 W at 1.86 Å."}], "run_times": ["r²SCAN+rVV10 single point in our DFT code (48 atoms): 22 s on 4 vCPUs (AMD EPYC).", "r²SCAN+rVV10 rough relaxations of the search, up to eight in turn, in our DFT code, 15 runs (49 atoms): 81 to 1,386 s each on 4 vCPUs (AMD EPYC 9755).", "relaxations with a learned potential, and not DFT (49 atoms): 5 s on one shared H100.", "r²SCAN+rVV10 single point in our DFT code, 3 runs (108 to 109 atoms): 49 to 145 s each on 16 vCPUs (AMD EPYC, AMD EPYC 9755).", "r²SCAN+rVV10 relaxation in our DFT code, 10 runs (109 atoms): 103 to 457 s each on 16 vCPUs (AMD EPYC 9755, Intel Xeon 6975P-C).", "HSE06 single point in our DFT code (108 atoms): 577 s on 16 vCPUs (AMD EPYC 9755).", "HSE06 relaxation in our DFT code (109 atoms): 16 s on one H100.", "HSE06 search for a lower electronic state in our DFT code (109 atoms): 69 s on one H100.", "r²SCAN+rVV10 search for a lower electronic state in our DFT code (109 atoms): 1,002 s on 16 vCPUs (AMD EPYC 9755).", "screened hybrid single point in our DFT code (108 atoms): 33 s on one H100.", "screened hybrid single point with a search for a lower electronic state in our DFT code (109 atoms): 55 s on one H100.", "rev-vdW-DF2 single point in our DFT code (108 atoms): 48 s on 16 vCPUs (Intel Xeon).", "rev-vdW-DF2 relaxation with a search for a lower electronic state in our DFT code (109 atoms): 180 s on 16 vCPUs (AMD EPYC 9755).", "r²SCAN+rVV10 spin–orbit single point in our DFT code (108 atoms): 20 s on one H100.", "r²SCAN+rVV10 spin–orbit single point with a search for a lower electronic state in our DFT code (109 atoms): 29 s on one H100."]}